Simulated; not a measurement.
{"formula": "BaTa2O3(AsO4)2", "space_group": "R-3m", "property": "electronic permittivity and Born charges", "method": {"name": "HSE06 perturbation theory, with the ions held, on the structure from r²SCAN", "program": "dft", "known_error": "In our tests of HSE06 on 19 crystals without moments, the electronic permittivity was typically 2% from the measured one, and at worst 35% too low."}, "notes": ["The indices and the reflectance, at normal incidence, hold well below the gap and above the vibrations, and the polarisability is by Clausius and Mossotti's relation. A single permittivity is a mean over directions, and the single index and the reflectance follow from the mean electronic permittivity. The principal indices are listed lowest first, and the birefringence is their spread.", "Tensors have x along a and y in the plane of a and b, and a Born tensor is that of the atom at its site's listed position, with a row for each direction of the field. An element's sites are numbered in the structure's order.", "The values leave out spin–orbit coupling.", "The remaining notes are on the crystal's structure and ground state.", "In a wide-gap oxide of Ti, V, Nb, Ta, Mo or W, the gap in r²SCAN is typically 0 to 15% below the measured edge of absorption, by our tests."], "caution": "Some of these results are doubtful; see the notes after them.", "values": {"electronic_permittivity": 3.39, "refractive_index": 1.84, "principal_refractive_indices": [1.796, 1.863, 1.863], "birefringence": 0.067, "reflectance_below_the_gap": 0.088, "electronic_polarisability_Å3_per_formula_unit": 26.3, "electronic_permittivity_tensor": [[3.47, 0, 0], [0, 3.47, 0], [0, 0, 3.23]], "born_charges_e": [{"site": "Ba", "mean": 2.76, "tensor": [[2.53, 0, 0], [0, 2.53, 0], [0, 0, 3.22]]}, {"site": "Ta", "mean": 7.69, "tensor": [[8.16, 0, 0], [0, 8.16, 0], [0, 0, 6.75]]}, {"site": "As", "mean": 4.06, "tensor": [[4.26, 0, 0], [0, 4.26, 0], [0, 0, 3.67]]}, {"site": "O1", "mean": -1.62, "tensor": [[-1.47, 0, 0], [0, -1.47, 0], [0, 0, -1.92]]}, {"site": "O2", "mean": -3.0, "tensor": [[-1.15, 0, 0], [0, -5.58, 2.91], [0, 1.88, -2.26]]}, {"site": "O3", "mean": -2.34, "tensor": [[-3.02, 1.09, 1.17], [1.09, -1.76, -0.68], [0.93, -0.54, -2.24]]}]}, "structure": {"cell": {"a": 5.456, "c": 28.942}, "sites": [["Ba", "3a", 0, 0, 0], ["Ta", "6c", 0, 0, 0.1305], ["As", "6c", 0, 0, 0.398], ["O", "6c", 0, 0, 0.341], ["O", "9d", 0.5, 0, 0.5], ["O", "18h", 0.1648, 0.8352, 0.0845]], "relaxed_in": "r²SCAN", "starting_structure": "a calculated one, made by putting other elements into a structure from the Materials Project or the Crystallography Open Database and relaxing it with the learned potential PET-OMat"}, "ground_state": {"method": "r²SCAN", "program": "dft", "energy_above_hull_meV_per_atom": 13, "magnetic_order": "none"}, "notes_on_the_results": {"notes": ["Those differ slightly, which adds to the error of any difference between the runs, and can by itself fail a check.", "The field's k-mesh was a little too coarse. So HSE06's response is corrected by two thirds of the change that r²SCAN shows from that mesh to a converged one, since HSE06's electronic permittivity changed by about that share in our tests. Uncorrected, the mean electronic permittivity is 3.36.", "The structure's stability wasn't tested in HSE06. In r²SCAN a vibration at Γ is imaginary, at 81i cm⁻¹.", "The remaining notes are on the crystal's structure and ground state.", "The crystal lies 13 meV per atom above another structure of this formula, one from our own calculations in space group R-3c."]}, "run_times": {"this_property": ["HSE06 single point (16 atoms, 16 k-points): 11 s on 16 vCPUs (AMD EPYC).", "HSE06 DFPT permittivity and Born charges with their ground state (16 atoms, 16 k-points): 7.7 min on 16 vCPUs (AMD EPYC).", "r²SCAN DFPT permittivity and Born charges with their ground state (16 atoms, 16 k-points): 89 s on 4 vCPUs (AMD EPYC).", "r²SCAN DFPT permittivity and Born charges with their ground state (16 atoms, 49 k-points, further k-points of its own for the field's response): 10 s on 16 vCPUs (AMD EPYC).", "Together these used 2.2 vCPU-hours."]}}